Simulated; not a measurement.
{"material": "amorphous Si₅₅Mg₂₄La₂₁ oxide", "family": "silicate glasses and oxynitrides", "design": {"base": "Si", "second": "Mg", "second_percent": 24, "third": "La", "third_percent": 21, "fourth": null, "fourth_percent": 0, "nitrogen": 0}, "nominal_atomic_percent": {"La": 7.91, "Mg": 9.04, "O": 62.34, "Si": 20.72}, "method": "One cell of this glass, which learned potentials quenched from the melt and DFT then relaxed. One cell's values scatter about the glass's. Springs kept the hot anions from pairing. So fast a quench leaves more disorder than a real glass has, and the composition may really crystallise or unmix. VASP then calculated the cells in r²SCAN+rVV10 at one k-point, without spin. A cell counts as relaxed if no force is over 0.15 eV/Å. A learned potential proposes how the ions follow a strain or a field, and directions in which it slides are pinned. That can leave one cell's modulus a fifth too high. The moduli are Voigt's averages, an upper bound. Neighbours are counted within 1.32 times the cation's usual distance to its three nearest anions, and their means are over the cations. The mean bond length averages each kind of bond's median. The formation energy is from the elements' crystals and molecules, whose runs had their own cutoff and k-meshes, with no correction. The electrons' responses are plain r²SCAN's. The spectrum is of independent electrons on a finer mesh, with the empty bands raised by HSE06's shift. Tauc's line is fitted where α is 30,000 to 200,000 per cm, and no gap is given where it ends well below the cells' lowest transitions. The index is at 633 nm, from ε∞ in a finite field, with that spectrum's dispersion.", "check_against_measurements": {"summary": "Against measurements on dense films and bulk glasses of oxides and oxynitrides, this method's mean error, and its root-mean-square error in a change, were: density 1% low and 5% (45 cases); Young's modulus 18% low and 21% (29 cases); index 1% high and 3% (34 cases); dielectric constant κ 3% low and 37% (76 cases); Tauc gap 13% low and 23% (31 cases, and 1 with no value). Over amorphous materials of all sorts, they were 1% high and 2% for 50 bond lengths, and 1% high and 13% for 53 coordination numbers. No formation energy or thermal conductivity was compared.", "properties": {"density": {"bar": "met", "least_change_taken_as_resolved": "12%"}, "Young's modulus": {"bar": "missed, with an error in a change of 21% (23% among films), against a bar of 11% and 64% for predicting no change", "least_change_taken_as_resolved": "26%"}, "refractive index": {"bar": "missed, with an error in a change of 4.1% among films, against a bar of 3.5% and 19% for predicting no change", "least_change_taken_as_resolved": "7%"}, "dielectric constant κ": {"bar": "missed, with an error in a change of 37% (45% among films), against a bar of 15% and 90% for predicting no change", "least_change_taken_as_resolved": "45%"}, "Tauc gap": {"bar": "missed, with an error in a change of 23%, against a bar of 9% and 39% for predicting no change", "least_change_taken_as_resolved": "26%"}, "mean bond length": {"bar": "missed, with an error in a change of 2.7% among films, against a bar of 2% and 22% for predicting no change", "least_change_taken_as_resolved": "4%"}, "mean coordination number": {"bar": "missed, with an error in a change of 13% (15% among films), against a bar of 10% and 69% for predicting no change", "least_change_taken_as_resolved": "17%"}}}, "atoms_in_the_cell": {"La": 8, "Mg": 9, "O": 63, "Si": 21}, "density_g_per_cm3": 3.464, "youngs_modulus_gpa": 77.296, "mean_coordination": 4.789, "mean_bond_length_angstrom": 1.986, "formation_energy_ev_per_atom": -3.173, "static_dielectric_constant": 8.293, "refractive_index": 1.653, "tauc_gap_ev": 6.453, "bulk_modulus_gpa": 53.838, "shear_modulus_gpa": 30.656, "electronic_dielectric_constant": 2.692, "hse06_gap_between_levels_at_gamma_ev": 5.753, "failures": [], "structure_from_the_learned_potential": {"cubic_cell_side_angstrom": 11.234, "positions_angstrom": {"La": [[2.306, 10.483, 2.759], [9.755, 2.093, 3.426], [10.524, 3.816, 7.014], [10.226, 1.055, 10.384], [2.509, 5.329, 9.568], [7.032, 6.072, 9.75], [7.503, 9.258, 6.078], [4.643, 3.017, 3.178]], "Mg": [[7.449, 11.165, 8.931], [5.206, 0.384, 0.303], [5.026, 7.075, 7.158], [10.588, 5.098, 10.946], [1.891, 0.639, 7.984], [0.59, 4.616, 3.902], [3.283, 10.552, 5.999], [9.025, 7.431, 0.411], [10.689, 10.138, 1.747]], "O": [[0.897, 8.748, 2.026], [3.94, 5.501, 6.98], [8.651, 5.284, 0.225], [9.104, 9.119, 1.327], [5.387, 8.093, 5.462], [2.579, 7.452, 10.274], [4.956, 7.187, 9.204], [3.336, 7.704, 3.722], [8.397, 3.32, 2.182], [3.2, 3.266, 5.476], [0.287, 10.498, 7.75], [10.339, 7.314, 3.304], [5.617, 0.336, 9.692], [4.608, 8.551, 0.386], [8.459, 10.508, 10.44], [8.859, 10.772, 7.554], [11.202, 10.826, 3.484], [4.217, 4.4, 10.795], [10.812, 6.757, 0.806], [7.059, 7.007, 7.349], [6.428, 3.562, 9.913], [0.733, 0.098, 0.84], [2.145, 9.068, 6.521], [8.475, 4.248, 8.555], [1.674, 0.956, 9.834], [3.807, 0.194, 7.636], [4.155, 10.073, 4.274], [3.85, 5.123, 3.109], [8.194, 1.7, 9.378], [8.744, 10.139, 4.386], [5.704, 8.421, 2.795], [1.392, 6.213, 2.753], [6.248, 2.739, 4.703], [2.124, 2.331, 0.792], [10.798, 3.042, 11.226], [3.912, 9.566, 9.337], [11.108, 5.513, 9.084], [5.324, 2.236, 0.881], [10.4, 0.46, 5.648], [6.334, 4.599, 1.114], [8.791, 2.644, 5.603], [10.709, 1.622, 7.99], [10.835, 9.106, 5.654], [9.54, 6.178, 7.133], [7.383, 4.783, 5.971], [0.636, 2.914, 4.992], [7.014, 7.597, 0.449], [0.33, 3.431, 2.418], [9.164, 7.272, 9.565], [10.026, 5.012, 4.508], [8.354, 7.027, 5.05], [3.33, 0.044, 0.738], [6.762, 2.638, 7.36], [6.097, 10.054, 7.745], [6.602, 10.199, 1.096], [0.1, 7.879, 7.93], [9.093, 0.404, 1.452], [2.105, 5.583, 5.013], [8.167, 5.891, 2.697], [1.978, 0.836, 6.009], [2.704, 1.562, 3.63], [1.633, 4.314, 7.332], [1.323, 4.773, 0.235]], "Si": [[10.294, 10.341, 4.721], [5.496, 3.609, 0.048], [0.273, 7.28, 2.132], [7.268, 3.131, 5.866], [8.059, 6.15, 6.42], [7.495, 2.995, 8.788], [0.628, 9.057, 6.951], [4.7, 8.545, 4.085], [2.056, 2.101, 5.029], [9.241, 6.265, 3.859], [8.265, 10.391, 0.79], [2.798, 6.184, 3.61], [4.835, 10.68, 8.598], [10.26, 0.262, 7.245], [2.031, 0.831, 0.144], [0.893, 3.388, 0.909], [6.011, 8.594, 1.194], [10.288, 6.782, 8.519], [7.927, 4.708, 1.569], [3.986, 8.159, 10.126], [2.786, 4.67, 6.265]]}}, "structure_relaxed_by_dft": {"cubic_cell_side_angstrom": 11.196, "positions_angstrom": {"La": [[2.32, 10.408, 2.726], [9.721, 2.055, 3.411], [10.491, 3.83, 6.965], [10.225, 1.004, 10.327], [2.478, 5.385, 9.518], [6.941, 6.049, 9.724], [7.493, 9.235, 6.078], [4.637, 2.999, 3.173]], "Mg": [[7.446, 11.168, 8.891], [5.205, 0.401, 0.313], [4.963, 7.088, 7.154], [10.528, 5.054, 10.891], [1.878, 0.703, 7.938], [0.577, 4.588, 3.878], [3.309, 10.507, 6.016], [8.97, 7.376, 0.409], [10.662, 10.081, 1.733]], "O": [[0.903, 8.693, 1.98], [3.936, 5.476, 6.965], [8.6, 5.246, 0.208], [9.072, 9.066, 1.313], [5.354, 8.088, 5.478], [2.502, 7.516, 10.236], [4.885, 7.21, 9.191], [3.304, 7.69, 3.731], [8.348, 3.293, 2.176], [3.201, 3.229, 5.455], [0.311, 10.474, 7.722], [10.302, 7.303, 3.303], [5.636, 0.414, 9.666], [4.55, 8.531, 0.43], [8.421, 10.482, 10.406], [8.852, 10.757, 7.523], [0.01, 10.751, 3.46], [4.224, 4.449, 10.692], [10.744, 6.69, 0.812], [6.983, 6.942, 7.338], [6.425, 3.529, 9.901], [0.735, 0.104, 0.844], [2.214, 9.0, 6.591], [8.396, 4.293, 8.479], [1.67, 0.954, 9.795], [3.801, 0.268, 7.622], [4.139, 10.054, 4.265], [3.855, 5.115, 3.106], [8.242, 1.728, 9.316], [8.752, 10.039, 4.372], [5.689, 8.381, 2.81], [1.381, 6.172, 2.747], [6.25, 2.623, 4.681], [2.138, 2.33, 0.786], [10.768, 3.006, 11.156], [3.917, 9.621, 9.36], [11.038, 5.479, 9.032], [5.265, 2.254, 0.884], [10.39, 0.439, 5.596], [6.287, 4.605, 1.116], [8.779, 2.591, 5.607], [10.73, 1.638, 7.931], [10.883, 9.048, 5.638], [9.489, 6.195, 7.088], [7.352, 4.728, 5.907], [0.637, 2.895, 4.962], [6.966, 7.566, 0.447], [0.311, 3.414, 2.39], [9.097, 7.253, 9.536], [9.987, 4.994, 4.506], [8.281, 6.995, 5.031], [3.334, 0.034, 0.736], [6.722, 2.599, 7.342], [6.077, 10.062, 7.726], [6.571, 10.164, 1.105], [0.096, 7.863, 7.946], [9.076, 0.389, 1.471], [2.096, 5.543, 5.007], [8.137, 5.872, 2.681], [1.974, 0.796, 5.955], [2.696, 1.553, 3.578], [1.643, 4.257, 7.327], [1.314, 4.761, 0.211]], "Si": [[10.304, 10.258, 4.7], [5.459, 3.62, 0.042], [0.264, 7.235, 2.118], [7.247, 3.073, 5.847], [7.993, 6.1, 6.402], [7.475, 2.999, 8.751], [0.675, 9.016, 6.967], [4.679, 8.519, 4.091], [2.052, 2.07, 4.987], [9.198, 6.251, 3.856], [8.236, 10.349, 0.797], [2.785, 6.159, 3.606], [4.831, 10.718, 8.587], [10.257, 0.277, 7.194], [2.038, 0.828, 0.143], [0.894, 3.372, 0.885], [5.971, 8.559, 1.207], [10.221, 6.765, 8.489], [7.883, 4.685, 1.563], [3.929, 8.196, 10.116], [2.788, 4.63, 6.253]]}}, "run_times": ["melt and quench on the learned potential PET-MAD-S 1.6 (with VASP's single points, to correct its pressure), 6 runs (98 to 101 atoms): 6,302 to 7,683 s each on 4 vCPUs (AMD EPYC).", "r²SCAN+rVV10 relaxation in VASP, 6 runs (98 to 101 atoms): 430 to 1,941 s each on 16 vCPUs (AMD EPYC, Intel Xeon).", "r²SCAN response to a field in VASP, 4 runs (98 to 101 atoms): 2,170 to 2,863 s each on 16 vCPUs (AMD EPYC).", "r²SCAN+rVV10 force constants in VASP, 4 runs (98 to 101 atoms): 563 to 1,253 s each on 16 vCPUs (AMD EPYC, Intel Xeon).", "r²SCAN+rVV10 elastic constants in VASP, 6 runs (98 to 101 atoms): 872 to 1,918 s each on 16 vCPUs (AMD EPYC, Intel Xeon).", "HSE06 levels in VASP, 4 runs (98 to 101 atoms): 125 to 272 s each on 16 vCPUs (AMD EPYC, Intel Xeon).", "r²SCAN optical spectrum in VASP, 4 runs (98 to 101 atoms): 655 to 886 s each on 16 vCPUs (AMD EPYC).", "r²SCAN response to a field in VASP (again, by damped steps, as the Born charges had missed their sum rule), 2 runs (98 to 101 atoms): 2,298 to 2,636 s each on 16 vCPUs (AMD EPYC)."]}